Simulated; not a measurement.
{"formula": "Y2CuAgSn2", "space_group": "Pm", "property": "Bader charges", "method": {"name": "r²SCAN, with Bader's analysis of the density", "program": "our DFT code", "known_error": "In our tests on over 100 crystals, our DFT code's and VASP's mean charges of an element differed by 0.01 e in the median, and by about 0.3 e at most, in perchlorates, where our DFT code's match a calculation with all the electrons."}, "notes": ["Sites are numbered by element in the order of the structure's list, and are given only where an element's atoms differ by 0.05 e or more.", "A Bader charge is not an oxidation state: in a salt it's usually smaller, and in an alloy it also counts how the atoms share the space.", "Our own script averages the atoms' charges, and gives any maximum of the density on a bond between two like atoms of a non-metal or metalloid to those atoms.", "Electrons between the atoms, as in an electride, count as an atom's unless the density has a maximum there.", "The values leave out spin–orbit coupling."], "structure": {"cell": {"a": 8.074, "b": 4.649, "c": 15.436, "beta": 99.83}, "sites": [["Y", "1a", 0, 0, 0], ["Y", "1a", 0.2421, 0, 0.7501], ["Y", "1a", 0.4909, 0, 0.5021], ["Y", "1a", 0.7469, 0, 0.2443], ["Y", "1b", 0.0061, 0.5, 0.5041], ["Y", "1b", 0.2465, 0.5, 0.2442], ["Y", "1b", 0.5022, 0.5, 0.0035], ["Y", "1b", 0.7605, 0.5, 0.7559], ["Cu", "1a", 0.1851, 0, 0.5651], ["Cu", "1a", 0.688, 0, 0.0603], ["Cu", "1a", 0.9393, 0, 0.8154], ["Cu", "1b", 0.186, 0.5, 0.0599], ["Ag", "1a", 0.435, 0, 0.3117], ["Ag", "1b", 0.4382, 0.5, 0.8141], ["Ag", "1b", 0.6872, 0.5, 0.5656], ["Ag", "1b", 0.9366, 0.5, 0.3127], ["Sn", "1a", 0.1237, 0, 0.3791], ["Sn", "1a", 0.372, 0, 0.1198], ["Sn", "1a", 0.6326, 0, 0.8785], ["Sn", "1a", 0.8807, 0, 0.63], ["Sn", "1b", 0.1221, 0.5, 0.8784], ["Sn", "1b", 0.368, 0.5, 0.6257], ["Sn", "1b", 0.6241, 0.5, 0.3757], ["Sn", "1b", 0.8742, 0.5, 0.1205]], "relaxed_in": "r²SCAN", "starting_structure": "a calculated one from the Open Quantum Materials Database"}, "values": {"mean_charges_e": {"Y": 1.68, "Cu": -0.84, "Ag": -1.03, "Sn": -0.74}, "charges_of_unlike_sites_e": {"Sn1": -0.69, "Sn2": -0.83, "Sn3": -0.71, "Sn4": -0.74, "Sn5": -0.78, "Sn6": -0.75, "Sn7": -0.62, "Sn8": -0.83}, "mean_basin_volumes_Å3": {"Y": 16.6, "Cu": 19.7, "Ag": 24.7, "Sn": 32.5}}, "ground_state": {"method": "r²SCAN", "program": "our DFT code", "energy_above_hull_meV_per_atom": 32, "magnetic_order": "none"}, "run_times": {"this_property": ["Our DFT code, r²SCAN single point with Bader charges (24 atoms, 162 k-points): 2.2 min on 16 vCPUs (Intel Xeon)."]}}